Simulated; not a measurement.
{"film": "amorphous In–Ga oxide (In:Ga = 1:2)", "defect": "one added O", "series": "Added O atoms in amorphous In–Ga oxide (In:Ga = 1:2), from site to site", "method": "Plane-wave PAW DFT in our DFT code, at the one k-point (¼, ¼, ¼) and at the film's own fixed lattice. r²SCAN found the structures, with the middle of a smooth cutoff at 330 eV in the searches and then at 540 eV. HSE06, DD-PBE0 and HISS are single points at those structures, at 510 eV. DD-PBE0 has 1/ε∞ = 0.284 of exact exchange, by the film's calculated ε∞, and HISS is a double range-separated hybrid. An even number of electrons was relaxed without spin, and then tested for a lower magnetic state in r²SCAN, but in the hybrids only at a peroxide's saddles with a narrow gap. \"HSE06, relaxed\" is no single point, but has each structure converged again in HSE06. At each charge DFT relaxed starting structures about the site. Where a first round of those gave a form of the wanted sort, with an even number of electrons, a learned potential proposed more. The lowest form of that sort was taken, which needn't be the lowest in the cell. Where hops were searched, it then settled, step by step, into any lower minimum that it reaches with its charge kept, either over less than 0.2 eV or, if that minimum is no hop away, by a way no higher than its lowest hop. The film wasn't annealed about it. At −2 the added O is an oxide ion like the rest, and is taken to be the one that is left over when all O are matched to the perfect film's sites by the least movement. At 0 two O are bonded, as a peroxide. The first starts lay within about 3.5 Å of the chosen O, and were followed wherever they relaxed to. The charge −1, which has one hole within 4.2 Å of the added O, was searched from their forms. A single hole counts as trapped if two atoms have at least 0.45 of its spin in r²SCAN, by Hirshfeld's moments. r²SCAN tends to spread a hole, and to distort the film too little about it. It may find none where a hybrid would, and the hybrids' single points may bind one too weakly. That, or a missed form, would make the correlation energy U too low. So a hole was also relaxed in HSE06 directly, with the metals pushed back from one O near the defect, and the spin set there. It began from r²SCAN's lowest minimum, or from the form with no hole, and r²SCAN's starts may include its result. In \"HSE06, relaxed\", levels and comparisons between sites take the lower of the two forms, unless that hole went over 4.2 Å away. Where it's over 0.1 eV the lower, those comparisons leave out the other methods' values that involve this charge, as a film's means always do. They leave out those values in every method where HSE06's hole didn't stay at the defect, and r²SCAN's lies over 0.2 eV above one that spread or went elsewhere. A formation energy has the Fermi level at the same method's conduction edge, counts O from ½O₂ at rest, and has Kumagai and Oba's correction for a charge's images. A level (q/q′) is the Fermi level at which those charges' lowest forms tie. Unless they say otherwise, levels are counted from the same method's conduction edge in the perfect cell, with its atoms at rest, so a positive one is in the band. The valence edge is that cell's highest filled level, and a level under it means that the holes would rather be in the band. Two charges' forms may lie at different places, and what is calculated from both then includes the energy of that move. The edges are from a 2×2×2 mesh through Γ. Electrons that spread over more than a quarter of the atoms are the band's, and give no value. Atoms' charges and spins, lengths and harmonic wavenumbers are r²SCAN's, the last with all but the defect's own atoms held. A free energy adds the ideal gases, those atoms' modes and an O₂'s spin states, less the chosen O's three modes for each O of the film that those atoms include or replace, and no other change in the film's vibrations or edges. To see whether the glass itself had relaxed, each of r²SCAN's forms was undone and relaxed, which can miss a gain. A form one hop away wasn't, and may include one. It's the end of a hop that was recorded, and others may end lower. In, Ga and Zn count as bonded to O, F or N within 2.65, 2.35 and 2.5 Å, and to Cl within 0.35 more. Two anions are bonded within 2.1 Å, or 2.3 with Cl. A metal's count of O leaves out an added O₂. Its bond to O is broken or made if it passes that length by 0.15 Å on both sides. Coordinates are in Å from the middle of the defect's anions, or from the O that has most of a lone hole, as are a form's distances to the chosen site and to other forms. The film's change leaves out any atom that is added or taken out, with its bonds.", "film's_making": "The film is modelled by 8 cubic, periodic and stoichiometric cells of 180 atoms, with no surface and no hydrogen of their own. A learned potential cooled each from a melt, at 10 K/ps from 1,900 to 700 K, at no pressure. r²SCAN relaxed the cells to zero pressure, though a cube keeps a shear stress of about 1 GPa, and aged them: it put a vacancy (neutral, and +2) or a proton at each O, or a hydride beside each metal atom, relaxed, undid that and relaxed again, and kept any form that was over 0.04 eV lower with no O–O or metal–metal bond. A wider search can still find lower ones. A sputtered or ALD film isn't made so, and its structure may differ.", "known_errors": "At 30 sites of ten such defects in three compositions, r²SCAN's search was repeated with up to twice the starts and other random shakes. Of their 55 forms, 51 kept their energy within 0.05 eV. The other four differed by 0.3 to 0.5 eV (20 to 35% of r²SCAN's mean gap), two each way, so a search can miss a lower form. In cells four times as large, relaxed again in r²SCAN at the lower cutoff and with no new search, 55 formation energies moved by 0.13 eV, and 39 levels by 0.12 (root mean squares; both about 9% of that gap). Those of charged added O, of two holes and of two trapped electrons moved by up to 0.5. At the same structures, 16 r²SCAN levels differed in VASP by 0.04 eV, and 47 formation energies by 0.08 (root mean squares; 3 and 6% of that gap). From each method's conduction edge, 27 two-electron levels of added O, and of N, F or Cl in an O's place, lay on average 0.60 eV higher in r²SCAN than in the RPA with G₀W₀'s edge, and 0.42 higher in HSE06 (20 and 14% of G₀W₀'s gap). DD-PBE0's and HISS's differed from the RPA's by 2 and 4% of it (root mean squares).", "lab_check": "No energy or level of this defect in an amorphous film was compared with a measurement, so those and their trends with composition are unchecked. We found no sound measured energy of a peroxide of In, Ga or Zn. In crystals, the enthalpies of making Li₂O₂, SrO₂ and BaO₂ from their metals' oxides and O₂ were compared with measured ones, at 298 K and with r²SCAN's harmonic modes. HSE06's were too high by 0.29 eV for each added O (a root mean square; 49% of their size), which misses our bar of 0.2 eV, DD-PBE0's by 49%, HISS's by 41% and r²SCAN's by 27%. HSE06's changes between metals were off by 17% of the measured changes, within our bar of 50%. HSE06's gap of amorphous InGaZnO₄ is 21% under measured ones, and DD-PBE0's and HISS's are 8 to 9% over.", "cell": {"atoms": "In24 Ga48 O108", "side_Å": 13.1, "film's_density_g/cm³": 5.82}, "site": "cell 2, site 166, an O that was chosen at random, apart from its cell's others", "cell's_gap_eV": {"r²SCAN": 1.99, "HSE06": 3.05, "DD-PBE0": 4.08, "HISS": 4.0, "HSE06, relaxed": 3.09}, "calculated_static_permittivity_in_the_correction": 12.8, "charges": [{"charge": "0", "starting_structures": "48", "it_is": "a peroxide ion", "bonds": ["O–O at 1.469 Å"], "its_anions": [{"atom": "O", "its_metals_(and_how_many_O_each_has)": "Ga at 1.90 Å (5 O), Ga at 2.05 Å (5 O)", "Bader_charge_e": -0.71}, {"atom": "O", "its_metals_(and_how_many_O_each_has)": "Ga at 1.97 Å (5 O), Ga at 2.01 Å (5 O)", "Bader_charge_e": -0.7}], "from_the_chosen_site_Å": 2.56, "film's_change": {"furthest_move": "In by 1.64 Å", "move_over_0.5_Å": "4 In, 2 Ga and 4 O", "bonds_broken": "5 In–O and 3 Ga–O", "bonds_made": "5 In–O and 1 Ga–O"}, "atoms_within_3.5_Å_xyz": "O 0.29 -0.23 0.64; O -0.29 0.23 -0.64; Ga 2.15 -0.49 0.36; Ga -1.01 -1.61 1.41; Ga -1.99 1.22 -0.74; Ga 0.60 0.74 -2.36; O 2.24 0.46 -1.32; O -1.25 -2.39 -0.26; O -1.49 2.29 0.73; O -3.02 -0.24 -0.25; O -1.84 -0.28 2.47; O -1.26 1.15 -2.61; O 2.59 -1.99 -0.66; O 1.11 -0.91 -3.06; O 1.74 2.94 0.33", "its_own_atoms'_wavenumbers_cm⁻¹": [888, 632, 504, 353, 312, 224], "highest_filled_Kohn–Sham_level,_where_it's_over_the_valence_edge_and_lies_at_the_defect,_from_the_conduction_edge_eV": {"r²SCAN": -1.68, "HSE06, relaxed": -2.78}, "formation_energy_eV": {"r²SCAN": 1.09, "HSE06": 1.3, "DD-PBE0": 1.3, "HISS": 1.3, "HSE06, relaxed": 1.3}, "to_add_for_a_free_energy_eV": {"against": "0.2 bar of O₂", "100 °C": 0.38}}, {"charge": "−1", "starting_structures": "15", "its_anions": [{"atom": "O", "its_metals_(and_how_many_O_each_has)": "Ga at 1.90 Å (4 O), Ga at 1.97 Å (5 O), In at 2.36 Å (7 O)", "Bader_charge_e": -1.06, "spin": 0.44}], "atoms_with_at_least_0.1_of_the_hole's_spin": [{"atom": "O", "its_metals_(and_how_many_O_each_has)": "Ga at 1.90 Å (4 O), Ga at 1.97 Å (5 O), In at 2.36 Å (7 O)", "Bader_charge_e": -1.06, "spin": 0.44, "is_the_defect's_own_atom": true}, {"atom": "O", "its_metals_(and_how_many_O_each_has)": "Ga at 1.83 Å (4 O), Ga at 1.85 Å (4 O)", "Bader_charge_e": -1.17, "spin": 0.26, "from_the_first_Å": 2.49, "is_the_defect's_own_atom": false}, {"atom": "O", "its_metals_(and_how_many_O_each_has)": "Ga at 1.88 Å (5 O), Ga at 1.96 Å (5 O), In at 2.14 Å (7 O), In at 2.49 Å (6 O)", "Bader_charge_e": -1.22, "spin": 0.19, "from_the_first_Å": 2.34, "is_the_defect's_own_atom": false}], "from_the_chosen_site_Å": 7.39, "film's_change": {"furthest_move": "O by 0.98 Å", "move_over_0.5_Å": "4 O, 1 In and 1 Ga", "bonds_broken": "2 In–O and 1 Ga–O", "bonds_made": "3 In–O"}, "atoms_within_3.5_Å_xyz": "O 0.00 0.00 0.00; Ga 0.05 -1.89 0.15; Ga -1.00 0.96 1.40; O -1.29 1.93 -0.28; In 0.50 1.80 -1.44; O 1.71 -1.60 0.86; Ga 1.96 0.08 1.62; O 0.40 0.28 2.56; O 2.34 1.35 0.35; O 0.47 0.23 -2.89; O 0.64 -2.44 -1.55; O -1.97 -1.20 -1.87; O -1.60 -2.46 0.71; O -2.64 0.05 1.61; Ga -0.37 -1.37 -2.75", "formation_energy_eV": {"r²SCAN": 0.13, "HSE06": 0.41, "DD-PBE0": -0.01, "HISS": 0.04, "HSE06, relaxed": 0.33}, "of_which_the_images'_correction_in_r²SCAN_eV": 0.07, "the_hole_as_it_relaxed_in_HSE06_directly,_with_that_method's_lengths_and_spins": {"its_anions": [{"atom": "O", "its_metals_(and_how_many_O_each_has)": "Ga at 1.89 Å (4 O), Ga at 1.99 Å (5 O), In at 2.45 Å (7 O)", "spin": 0.55}], "atoms_with_at_least_0.1_of_the_hole's_spin": [{"atom": "O", "its_metals_(and_how_many_O_each_has)": "Ga at 1.89 Å (4 O), Ga at 1.99 Å (5 O), In at 2.45 Å (7 O)", "spin": 0.55, "is_the_defect's_own_atom": true}, {"atom": "O", "its_metals_(and_how_many_O_each_has)": "Ga at 1.82 Å (4 O), Ga at 1.85 Å (4 O)", "spin": 0.32, "from_the_first_Å": 2.39, "is_the_defect's_own_atom": false}], "from_the_chosen_site_Å": 7.41, "from_the_other_charges'_forms_Å": {"0": 7.2, "−2": 0.1}, "film's_change": {"furthest_move": "O by 1.00 Å", "move_over_0.5_Å": "3 O, 1 Ga and 1 In", "bonds_broken": "2 In–O and 2 Ga–O", "bonds_made": "3 In–O"}, "formation_energy_eV": {"HSE06, relaxed": 0.33}}}, {"charge": "−2", "starting_structures": "39, of which 1 shared their charge with a band, or had no bond to hold it", "it_is": "an oxide ion", "its_anions": [{"atom": "O", "its_metals_(and_how_many_O_each_has)": "Ga at 1.85 Å (4 O), Ga at 1.89 Å (5 O), In at 2.22 Å (6 O)", "Bader_charge_e": -1.33}], "from_the_chosen_site_Å": 7.33, "film's_change": {"furthest_move": "Ga by 0.94 Å", "move_over_0.5_Å": "1 Ga and 2 O", "bonds_broken": "2 Ga–O", "bonds_made": "3 In–O"}, "atoms_within_3.5_Å_xyz": "O 0.00 0.00 0.00; Ga 0.28 -1.81 0.24; Ga -0.99 0.90 1.34; In 0.41 1.68 -1.39; O -1.36 2.05 -0.23; Ga 1.99 0.01 1.67; O 0.39 0.16 2.58; O 1.97 -1.68 0.91; O 2.37 1.32 0.44; O 0.39 0.13 -2.87; O -1.27 -2.51 0.89; O 0.67 -2.49 -1.49; O -2.06 -1.38 -1.80; Ga -0.45 -1.48 -2.67; O -2.65 0.03 1.68", "its_own_atoms'_wavenumbers_cm⁻¹": [677, 488, 292], "highest_filled_Kohn–Sham_level,_where_it's_over_the_valence_edge_and_lies_at_the_defect,_from_the_conduction_edge_eV": {"r²SCAN": -1.4, "HSE06": -2.46, "DD-PBE0": -3.5, "HISS": -3.44, "HSE06, relaxed": -2.49}, "formation_energy_eV": {"r²SCAN": -1.16, "HSE06": -1.42, "DD-PBE0": -2.35, "HISS": -2.49, "HSE06, relaxed": -1.49}, "of_which_the_images'_correction_in_r²SCAN_eV": 0.41, "to_add_for_a_free_energy_eV": {"against": "0.2 bar of O₂", "100 °C": 0.4}}], "between_the_charges'_forms_in_r²SCAN_Å": {"0 and −1": 7.1, "0 and −2": 7.1, "−1 and −2": 0.1}, "levels_from_the_conduction_edge_eV": {"(0/−2)": {"r²SCAN": -1.13, "HSE06": -1.36, "DD-PBE0": -1.83, "HISS": -1.9, "HSE06, relaxed": -1.39}, "(0/−1)": {"r²SCAN": -0.97, "HSE06": -0.89, "DD-PBE0": -1.31, "HISS": -1.27, "HSE06, relaxed": -0.96}, "(−1/−2)": {"r²SCAN": -1.28, "HSE06": -1.82, "DD-PBE0": -2.34, "HISS": -2.53, "HSE06, relaxed": -1.83}}, "those_levels_over_the_valence_edge_eV": {"(0/−2)": {"r²SCAN": 0.86, "HSE06": 1.69, "DD-PBE0": 2.25, "HISS": 2.11, "HSE06, relaxed": 1.69}, "(0/−1)": {"r²SCAN": 1.02, "HSE06": 2.16, "DD-PBE0": 2.77, "HISS": 2.74, "HSE06, relaxed": 2.12}, "(−1/−2)": {"r²SCAN": 0.71, "HSE06": 1.23, "DD-PBE0": 1.74, "HISS": 1.48, "HSE06, relaxed": 1.26}}, "correlation_energy_U,_the_second_electron's_level_less_the_first's_eV": {"r²SCAN": -0.32, "HSE06": -0.93, "DD-PBE0": -1.03, "HISS": -1.26, "HSE06, relaxed": -0.86}, "stablest_of_these_charges_at_the_conduction_edge,_before_any_hop": {"r²SCAN": "−2", "HSE06": "−2", "DD-PBE0": "−2", "HISS": "−2", "HSE06, relaxed": "−2"}, "those_methods_agree_on_it": true, "notes": ["At charge 0, the film doesn't go back once the defect is undone, but in r²SCAN stays 0.14 eV over where it began."], "note_on_the_runs": "A run of rough relaxations has up to four, with the time of all and the steps of the longest.", "run_times": ["rough r²SCAN relaxations of a search, in our DFT code, 47 runs (180 to 181 atoms): 135 to 4,052 s each on 4 vCPUs (AMD EPYC, AMD EPYC 9755, Intel Xeon).", "relaxations with a learned potential, and not DFT, 2 runs (181 atoms): 5 to 7 s each on one shared H100.", "r²SCAN relaxation and single point, in our DFT code, 9 runs (180 to 181 atoms): 159 to 819 s each on 8 vCPUs (AMD EPYC, AMD EPYC 9755, Intel Xeon, Intel Xeon 6975P-C).", "single points in HSE06, DD-PBE0, HISS, with the search for lower states, in our DFT code, 6 runs (180 to 181 atoms): 38 to 132 s each on one H100.", "HSE06 relaxation and single point, in our DFT code, 8 runs (180 to 181 atoms): 21 to 61 s each on one H100.", "r²SCAN force constants by finite differences, in our DFT code, 4 runs (180 to 181 atoms): 306 to 826 s each on 8 vCPUs (Intel Xeon, Intel Xeon 6975P-C).", "the molecule O₂ in each method, in our DFT code (2 atoms): 44 s on one H200.", "rough r²SCAN relaxations of a search, in our DFT code (180 atoms): 43 s on 8 vCPUs (AMD EPYC).", "single points in r²SCAN, HSE06, DD-PBE0, HISS, with the search for lower states, in our DFT code (180 atoms): 136 s on one H100.", "single points in HSE06, with the search for lower states, in our DFT code (180 atoms): 40 s on one H100."]}